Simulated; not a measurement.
{"formula": "Rb3NpO4", "space_group": "P2/c", "property": "Mössbauer parameters", "of": {"nucleus": "237Np"}, "method": {"name": "r²SCAN", "program": "dft", "known_error": "In our tests its isomer shifts missed 6 measured ones by 6 mm/s on average, of a range of 92."}, "notes": ["The parameters are for atoms at rest. They are calculated with harder PAW data than usual. Velocities are for the γ ray of 59.54 keV. They are calculated without the U, on the structure and in the magnetic order that r²SCAN+U gave. The coupling is eQVzz, for the ground level's tabulated quadrupole moment Q of +3886 mb (Stone, IAEA, INDC(NDS)-0833, 2021).", "The isomer shift is against NpAl₂, from the density at the nucleus by a straight line that is fitted to the measured shifts of 6 sites. So few sites, of which only one is in a metal, make the known error itself unsure. The one of Np(VI) was missed by 16 mm/s when it was left out of the fit. We haven't compared this nucleus's calculated couplings with measured ones.", "Spin–orbit coupling is left out, which can move the gradients at and beside Np. In our tests it moved some heavy elements' by next to nothing, and Bi's in Bi₂Se₃ by over half.", "The gradients are those of the magnetic state, whose order, uneven filling of the orbitals or slight distortion can give a site a gradient or an asymmetry that the structure's symmetry forbids.", "The remaining notes are on the crystal's structure and ground state.", "The ground state's moments on neptunium are the spins alone, without the orbital moments that spin–orbit coupling brings. The real moments on neptunium, and their order, may be quite different, or they may vanish.", "r²SCAN+U can choose the wrong magnetic order, or give one to a crystal that really has none."], "caution": "The crystal's structure or ground state is in some doubt; see the notes after the results.", "structure": {"cell": {"a": 6.871, "b": 7.746, "c": 6.376, "beta": 108.98}, "sites": [["Rb", "2e", 0, 0.1169, 0.25], ["Rb", "2e", 0, 0.6383, 0.25], ["Rb", "2f", 0.5, 0.3881, 0.25], ["Np", "2f", 0.5, 0.8924, 0.25], ["O", "4g", 0.3016, 0.2939, 0.5741], ["O", "4g", 0.3265, 0.084, 0.0172]], "relaxed_in": "r²SCAN+U (U = 1 eV on Np)", "starting_structure": "a calculated one from the Alexandria database"}, "values": {"sites": {"Np": {"isomer_shift_mm_per_s": -31, "quadrupole_coupling_mm_per_s": null}}}, "ground_state": {"method": "r²SCAN+U", "program": "dft", "energy_above_hull_meV_per_atom": 0, "magnetic_order": "ferromagnetic", "kind_of_order_is_decided_in_this_method": false}, "notes_on_the_results": {"notes": ["At Np the calculation gives a quadrupole coupling eQVzz of +63.88 mm/s, from Vzz = +32.6 at 66° to its shortest bond (to O) and η = 0.27, with Vzz in 10²¹ V/m².", "No quadrupole coupling is given as a value, since the f shell may be partly filled, and this calculation can't be relied on for which of its orbitals are filled.", "No hyperfine field is given, since at Np it usually comes mostly from the 5f electrons' orbital moment, which needs spin–orbit coupling.", "The remaining notes are on the crystal's structure and ground state.", "The magnetic order is undecided, since the lowest states are too close to rank with confidence.", "The electrons with a U may settle in several states, and this is the lowest that a search found in this cell."]}, "run_times": {"this_property": ["r²SCAN single point (16 atoms, 36 k-points, spin-polarised): 58 s on 4 vCPUs (Intel Xeon).", "r²SCAN single point (16 atoms, 120 k-points, spin-polarised): 51 s on 16 vCPUs (Intel Xeon).", "r²SCAN single point with electric field gradients (16 atoms, 120 k-points, spin-polarised, 800 eV cutoff): 87 s on 16 vCPUs (Intel Xeon).", "Together these used 41 vCPU-minutes."]}}